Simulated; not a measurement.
{"title": "SF₄ breaking its S–F bond, on bare MgO(100)", "sort": "an etchant's dissociation", "process": "chemical etching, by neutral molecules or atoms in a vacuum, with no ions, light or solvent", "equation": "the surface + SF₄(g) → F (on 1 Mg) + SF₃ (on 2 Mg and 1 O), with the surface's Mg33–O81 parted", "notation": "A star marks an atom that is bound to the rest of the solid, a dot a dangling bond, and (g) one molecule or atom in the gas.", "surface": "bare MgO(100).", "molecules": ["SF₄, sulfur tetrafluoride"], "series": [{"series": "A molecule breaks one of its bonds on a bare surface (the surface: bare MgO(100))", "what_changes": "the etchant", "here": "SF₄"}, {"series": "A molecule breaks one of its bonds on a bare surface (the etchant: SF₄)", "what_changes": "the surface and its site", "here": "bare MgO(100)"}], "method": {"slab": "The slab was cut from the bulk crystal, with 3 planes, of which the lowest is held. Its back is bare and relaxed. For this record DFT relaxed all but the 32 held atoms of the slab's 96 (Mg₄₈O₄₈), in a periodic cell of 11.87 by 11.87 Å at 90° (1.41 nm²) that is 22.5 Å high. The cell's sides and the held atoms' places were set beforehand, with our DFT code, another plane-wave PAW code.", "dft": "Plane-wave PAW DFT in VASP 6.6.1, with a cutoff of 500 eV, the Γ point alone, Gaussian smearing of 0.01 eV and a dipole correction. Each gas is one molecule in a box, at the same cutoff. The PAW datasets are VASP's F_GW_new, Mg, O_GW_new and S_h, whose projectors are applied in real space on slabs. Structures were converged on r²SCAN+rVV10's own forces, to 0.03 eV/Å unless a doubt says otherwise, by our optimiser, in which a learned potential only chooses the next point. Each energy is then a single point from a fresh start, with its total moment held at a whole number. Where a closed shell on a slab had orbitals that polarise easily, or a narrow gap, a start with opposed moments was tried too, and a triplet if that won, if the gap was narrow or, in r²SCAN+rVV10, if one atom had filled and empty levels close together. A molecule with a small gap was tried at other total moments. Other methods began from r²SCAN+rVV10's moments, and on a slab kept an open shell's total. The lowest state is given, and that search can miss a lower one. The values in HSE06-D3(BJ), rev-vdW-DF2 and RPBE are such single points on r²SCAN+rVV10's structures, and not those methods' own minima or saddles. RPBE has no dispersion term, so can put a state that dispersion binds, as it does a large adsorbed molecule, far too high. Short launches in RPBE start each run, seed its spins, and print the charges of r²SCAN+rVV10's orbitals, which they then hold still. Their energies and forces, of which VASP can warn, aren't used. HSE06's exact exchange is on VASP's coarser grid (PRECFOCK = Fast), which by an estimate puts about 1% of such cases off by 0.02 to 0.05 eV, or over 10% of a small value.", "search": "Paths were searched with the potential PET-MAD (PET-MAD-S 1.6, learned from r²SCAN without spin), with D3(BJ) added. From 2 choices of reacting atoms it relaxed 96 poses with the bonds half made, tried to climb from 2 of them to saddles, and drove the bonds from 10 other starts, and found 11 paths, repeats included. 2 of the lowest paths were then tried in DFT. The record gives one that runs downhill from the gas if there is one, and otherwise the lowest, preferring those without side reactions. Each saddle has a negative curvature in DFT, and was followed down on both sides. A lower path, or another reaction altogether, may exist. Any barrier between the gas and the path's start wasn't searched for in DFT. Beside those counts, a second search from 22 new starts, with another learned potential, offered DFT one further path. The path that is given came from it. The lowest product was sought from poses of the whole gas, and then by 208 relaxations in another learned potential, with the fragments set down at random sites or as in like cases' products. DFT relaxed 2 of the forms that those searches gave. The times that are listed leave out those searches' runs on the potentials.", "zero_point_terms": "They are harmonic, from the vibrations of 15 atoms at and around the reacting bonds, with all the others held. DFT's are from central differences of 0.03 Å, which soften the turning of an X–H, so that a free H₂'s or HF's reads up to about 200i cm⁻¹. "}, "known_errors": ["This sort of step hasn't been checked against measurements. Where 17 saddles from the same search were set against experiments, mostly for small molecules on silicon and metals, r²SCAN+rVV10's energy from the gas was off by 0.38 eV on average (70% of their mean size), and too low in 16. These checks, and any counts of repeated searches, are from calculations in our DFT code, another code. The quickest 26 of 28 steps that were searched afresh in both codes had the same sort of outcome, though in one a search found only a part of the path. Their r²SCAN+rVV10 barriers and other energies differed by a mean 0.018 eV (under 2%), and by at most 0.05 eV but for two reaction energies (0.13 and 0.28 eV), whose searches probably found different products. The other 2 weren't compared.", "In a random 44 steps with a whole barrier, a harder search from another seed moved that by a mean 0.04 eV (3%), and lowered no highest saddle by over 0.05 eV, but in two it found only a barrier 0.3 or 0.5 eV (5 or 48%) higher. Of eight with a partial or stray path, it lowered one by 1.05 eV (75% of those barriers' mean). Of 11 with no barrier, it gave a saddle in one. ", "Energies are electronic ones, extrapolated to no smearing, with no zero-point, thermal or entropy terms and no spin–orbit coupling. They hold for this slab and coverage, and the slab's size wasn't varied for this case.", "The usual search tries only some starts, at nearby pairs of sites, so for a dissociation it can miss a much easier route, such as an attack from another side or by a farther atom."], "doubts": ["Some of these results are doubtful; see the notes after them."], "reacting_bonds": {"mechanism_searched": "One S–F bond parts. The halves were drawn towards open atoms of the surface, but are free to end anywhere, or to part further.", "site_and_mechanism": "with F drawn to Mg and S to O", "bonds_to_break": ["F98–S97"], "pairs_that_the_search_drew_together": ["Mg65–F98", "O81–S97"]}, "outcome": "One saddle was found on the path. The lowest product found with no other bond of the gas parted is F (on 2 Mg) + SF₃ (on 2 Mg and 1 O).", "values": [{"quantity": "barrier, for a later part of the step", "definition": "The energy of the saddle less that of the path's start.", "eV": {"r²SCAN+rVV10": 0.6, "HSE06-D3(BJ)": 0.57, "rev-vdW-DF2": 0.66, "RPBE": 0.54}, "agreement": "The slab's 3 methods with dispersion span 0.09 eV, or 15% of r²SCAN+rVV10's value.", "zero_point_term_to_add_eV": {"r²SCAN+rVV10": 0.0}}, {"quantity": "saddle's energy from the gas, for a later part of the step", "definition": "The energy of the saddle less that of the reactants apart. It's negative where the saddle lies below the gas's level.", "eV": {"r²SCAN+rVV10": -0.88, "HSE06-D3(BJ)": -0.76, "rev-vdW-DF2": -0.63, "RPBE": 0.17}, "agreement": "The slab's 3 methods with dispersion agree on the sign, and span 0.25 eV, or 28% of r²SCAN+rVV10's value. RPBE, without dispersion, has the opposite sign to r²SCAN+rVV10.", "zero_point_term_to_add_eV": {"r²SCAN+rVV10": 0.02}}, {"quantity": "reverse barrier, for a part of the step", "definition": "The energy of the saddle less that of the path's end.", "eV": {"r²SCAN+rVV10": 0.09, "HSE06-D3(BJ)": 0.17, "rev-vdW-DF2": 0.1, "RPBE": 0.24}, "agreement": "The slab's 3 methods with dispersion span 0.08 eV.", "zero_point_term_to_add_eV": {"r²SCAN+rVV10": -0.01}}, {"quantity": "adsorption energy, as an adduct", "definition": "The energy of the path's start less that of the reactants apart. It's negative where the gas binds, and includes the adduct's new bond (O81–S97 at 1.79 Å). Only places near the reacting sites were searched.", "eV": {"r²SCAN+rVV10": -1.48, "HSE06-D3(BJ)": -1.34, "rev-vdW-DF2": -1.29, "RPBE": -0.37}, "agreement": "The slab's 3 methods with dispersion agree on the sign, and span 0.19 eV, or 13% of r²SCAN+rVV10's value. RPBE, without dispersion, has the same sign as r²SCAN+rVV10.", "zero_point_term_to_add_eV": {"r²SCAN+rVV10": 0.01}}, {"quantity": "reaction energy", "definition": "The energy of the path's end less that of the reactants apart. It's negative where the step releases energy. The product is the minimum in which this path ends, and may not be the lowest.", "eV": {"r²SCAN+rVV10": -0.98, "HSE06-D3(BJ)": -0.94, "rev-vdW-DF2": -0.73, "RPBE": -0.07}, "agreement": "The slab's 3 methods with dispersion agree on the sign, and span 0.25 eV, or 26% of r²SCAN+rVV10's value. RPBE, without dispersion, has the same sign as r²SCAN+rVV10.", "zero_point_term_to_add_eV": {"r²SCAN+rVV10": 0.02}}, {"quantity": "reaction energy to the lowest product found", "definition": "The energy of the same bond's splitting, to the lowest product of a separate search over sites and conformers, which a learned potential proposed and DFT relaxed. No path to that product was calculated. This case's series take this value. In it S97 is bonded to O81, F99, F100, F101 and Mg70; F98 is bonded to Mg68 and Mg65. The lowest product also has Mg33–O81 and O49–Mg65 parted, which its energy includes.", "eV": {"r²SCAN+rVV10": -1.25, "HSE06-D3(BJ)": -1.19, "rev-vdW-DF2": -1.04, "RPBE": -0.45}, "agreement": "The slab's 3 methods with dispersion agree on the sign, and span 0.21 eV, or 17% of r²SCAN+rVV10's value. RPBE, without dispersion, has the same sign as r²SCAN+rVV10."}], "states": {"about": "All of these are r²SCAN+rVV10's, unless a key names another method. An atom's number is its place in the cell, and a bonded neighbour is any atom within about 1.3 times the sum of the covalent radii, which at a saddle can be a mere contact. Energies count from the surface before the step, with any arriving gas far away. An imaginary wavenumber is from DFT's curvature along a direction that the optimiser's model gave, so its size is roughly a lower limit. A slab's gap and edges are those of the whole thin slab at its k-points, surface states and underside included, so they aren't the material's own. Where a molecule has no bound empty level, its LUMO is a state of its box. The dipole is the whole cell's, and is positive where its positive end is on top. Bader's charges are from VASP's smooth valence density, in basins that critic2 found, and in tests lay up to 0.23 e from those of our DFT code (about 6% of Si's, and 10% of H's). ", "in_order": [{"state": "the surface before the step", "is": "a minimum", "bonded_neighbours_Å": {"Mg65": "O49 2.07, O93 2.10, O84 2.10, O96 2.10, O81 2.10", "O81": "Mg69 2.10, Mg66 2.10, Mg70 2.10, Mg65 2.10, Mg33 2.12"}, "bader_charges_e": {"Mg65": 1.67, "O81": -1.67}, "gap_eV": {"r²SCAN+rVV10": 4.07, "HSE06-D3(BJ)": 4.87}, "band_edges_from_the_vacuum_eV": {"r²SCAN+rVV10": {"highest_filled": -5.46, "lowest_empty": -1.39}, "HSE06-D3(BJ)": {"highest_filled": -6.11, "lowest_empty": -1.24}}, "dipole_e_Å": -0.01}, {"state": "the arriving gas", "is": "a molecule of SF₄", "lengths_Å": {"F98–S97": 1.56}, "bonded_neighbours_Å": {"S97": "F98 1.56, F99 1.56, F100 1.67, F101 1.67", "F98": "S97 1.56"}, "bader_charges_e": {"S97": 2.6, "F98": -0.65}, "homo_lumo_gap_eV": {"r²SCAN+rVV10": 5.7, "HSE06-D3(BJ)": 7.05}}, {"state": "the path's start", "is": "a minimum", "energy_eV": -1.48, "lengths_Å": {"F98–S97": 1.67, "Mg65–F98": 2.14, "O81–S97": 1.79}, "bonded_neighbours_Å": {"Mg65": "O96 2.02, O93 2.11, O84 2.11, O49 2.11, O81 2.23, F98 2.14", "O81": "S97 1.79, Mg70 2.22, Mg69 2.23, Mg66 2.23, Mg65 2.23, Mg33 2.47", "S97": "F99 1.66, F98 1.67, F101 1.78, F100 1.79, O81 1.79, Mg70 2.95, Mg69 3.00, Mg66 3.00", "F98": "S97 1.67, Mg65 2.14"}, "bader_charges_e": {"Mg65": 1.68, "O81": -1.36, "S97": 2.19, "F98": -0.67, "sum over the atoms from the gas": -0.44}, "gap_eV": {"r²SCAN+rVV10": 4.09, "HSE06-D3(BJ)": 4.96}, "dipole_e_Å": -0.71}, {"state": "the saddle", "is": "a saddle", "energy_eV": -0.88, "lengths_Å": {"F98–S97": 2.57, "Mg65–F98": 1.83, "O81–S97": 1.57}, "bonded_neighbours_Å": {"Mg65": "F98 1.83, O96 1.99, O84 2.16, O93 2.16, O49 2.33, O81 2.34", "O81": "S97 1.57, Mg69 2.30, Mg66 2.30, Mg65 2.34, Mg70 2.36", "S97": "O81 1.57, F99 1.57, F101 1.75, F100 1.75, Mg70 2.82, Mg69 3.05, Mg66 3.05", "F98": "Mg65 1.83"}, "bader_charges_e": {"Mg65": 1.68, "O81": -1.37, "S97": 2.33, "F98": -0.83, "sum over the atoms from the gas": -0.46}, "gap_eV": {"r²SCAN+rVV10": 3.45, "HSE06-D3(BJ)": 4.65}, "dipole_e_Å": -0.76}, {"state": "the path's end", "is": "a minimum", "energy_eV": -0.98, "lengths_Å": {"F98–S97": 3.17, "Mg65–F98": 1.82, "O81–S97": 1.53}, "bonded_neighbours_Å": {"Mg65": "F98 1.82, O96 1.99, O84 2.17, O93 2.17, O81 2.32, O49 2.46", "O81": "S97 1.53, Mg65 2.32, Mg69 2.34, Mg66 2.34, Mg70 2.53", "S97": "O81 1.53, F99 1.54, F101 1.78, F100 1.78, Mg70 2.89", "F98": "Mg65 1.82"}, "bader_charges_e": {"Mg65": 1.68, "O81": -1.4, "S97": 2.44, "F98": -0.88, "sum over the atoms from the gas": -0.44}, "gap_eV": {"r²SCAN+rVV10": 3.82, "HSE06-D3(BJ)": 4.82}, "dipole_e_Å": -0.76}]}, "structures": {"about": "Positions in Å of the reacting groups and the atoms that hold them, with the vacuum along +z. The minima and saddles are r²SCAN+rVV10's. The slab is periodic in its plane, so two bonded atoms may be printed a cell apart.", "the path's start": "Mg33 13.33 13.34 8.05; O49 11.87 11.88 8.15; Mg65 11.77 11.78 10.25; Mg66 11.76 14.90 10.29; Mg69 14.89 11.77 10.29; Mg70 14.89 14.90 10.19; O81 13.34 13.35 10.52; O84 13.32 10.36 10.19; O93 10.35 13.34 10.19; O96 10.34 10.35 10.22; S97 13.44 13.45 12.31; F98 12.26 12.27 12.28; F99 13.29 13.29 13.96; F100 12.06 14.58 12.29; F101 14.57 12.06 12.29", "the saddle": "Mg33 13.31 13.32 8.00; O49 11.87 11.88 8.16; Mg65 11.70 11.71 10.47; Mg66 11.72 14.91 10.33; Mg69 14.90 11.73 10.33; Mg70 14.95 14.96 10.17; O81 13.34 13.35 10.82; O84 13.35 10.35 10.20; O93 10.34 13.36 10.20; O96 10.31 10.32 10.18; S97 13.66 13.67 12.32; F98 11.84 11.85 12.29; F99 13.16 13.18 13.73; F100 12.23 14.68 12.34; F101 14.67 12.24 12.34", "the path's end": "Mg33 13.31 13.32 8.00; O49 11.87 11.88 8.14; Mg65 11.66 11.67 10.58; Mg66 11.71 14.92 10.35; Mg69 14.91 11.72 10.35; Mg70 14.97 14.98 10.14; O81 13.27 13.28 10.95; O84 13.35 10.36 10.22; O93 10.35 13.36 10.22; O96 10.29 10.30 10.12; S97 13.67 13.68 12.37; F98 11.43 11.44 12.37; F99 12.95 12.95 13.52; F100 12.29 14.80 12.39; F101 14.80 12.30 12.39"}, "notes_on_the_results": {"doubts": ["One of the potential's lowest adsorbed complexes reacted as DFT relaxed it, by this step or another, so there may be a way with no barrier.", "The path starts from an adduct, with O81–S97 formed already. No saddle was located for that, and any adsorption energy may be an adduct's."]}, "run_times": ["search for the step's paths with the learned potential PET-MAD and D3(BJ) (101 atoms): 1,401 s on 16 vCPUs (AMD EPYC).", "starts for a second search with the learned potential PET-MAD and D3(BJ) (101 atoms): 282 s on 8 vCPUs (AMD EPYC).", "searches for saddles and their ends with a learned potential, and not DFT (101 atoms): 45 s on one shared H100.", "single points on a second search's paths with the learned potential PET-MAD and D3(BJ) (101 atoms): 74 s on 4 vCPUs (AMD EPYC).", "r²SCAN+rVV10 relaxation in VASP, with the learned potential PET-MAD choosing the steps, 6 runs (96 to 101 atoms): 133 to 1,019 s each on 32 vCPUs (AMD EPYC, Intel Xeon).", "r²SCAN+rVV10 single point in VASP, after a rough start in RPBE, 9 runs (96 to 101 atoms): 180 to 356 s each on 32 vCPUs (AMD EPYC).", "r²SCAN+rVV10 relaxation of a molecule in VASP, with the learned potential PET-MAD choosing the steps (5 atoms): 310 s on 8 vCPUs (AMD EPYC).", "r²SCAN+rVV10 single point of a molecule in VASP, after a rough start in RPBE (5 atoms): 101 s on 8 vCPUs (AMD EPYC).", "r²SCAN+rVV10 search for saddles and their ends in VASP, with the learned potential PET-MAD choosing the steps (101 atoms): 2,314 s on 32 vCPUs (AMD EPYC).", "rev-vdW-DF2 single point in VASP, after a rough start in RPBE, 5 runs (96 to 101 atoms): 124 to 219 s each on 16 vCPUs (AMD EPYC, Intel Xeon).", "RPBE single point in VASP, after a rough start in RPBE, 5 runs (96 to 101 atoms): 97 to 183 s each on 16 vCPUs (AMD EPYC, Intel Xeon).", "HSE06-D3(BJ) single point in VASP, after a rough start in RPBE, 5 runs (96 to 101 atoms): 268 to 446 s each on 32 vCPUs (AMD EPYC).", "rev-vdW-DF2 single point of a molecule in VASP, after a rough start in RPBE (5 atoms): 42 s on 8 vCPUs (AMD EPYC).", "RPBE single point of a molecule in VASP, after a rough start in RPBE (5 atoms): 24 s on 8 vCPUs (AMD EPYC).", "HSE06-D3(BJ) single point of a molecule in VASP, after a rough start in RPBE (5 atoms): 31 s on 8 vCPUs (AMD EPYC).", "r²SCAN+rVV10 force constants by finite differences in VASP, 4 runs (96 to 101 atoms): 4,100 to 5,916 s each on 32 vCPUs (AMD EPYC).", "r²SCAN+rVV10 force constants by finite differences in VASP (5 atoms): 965 s on 8 vCPUs (Intel Xeon)."]}